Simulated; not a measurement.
{"formula": "BaCu2CrS4", "space_group": "I222", "property": "Bader charges", "method": {"name": "r²SCAN, with Bader's analysis of the density", "program": "our DFT code", "known_error": "In our tests on over 100 crystals, our DFT code's and VASP's mean charges of an element differed by 0.01 e in the median, and by about 0.3 e at most, in perchlorates, where our DFT code's match a calculation with all the electrons."}, "notes": ["A Bader charge is not an oxidation state: in a salt it's usually smaller, and in an alloy it also counts how the atoms share the space.", "Our own script averages the atoms' charges, and gives any maximum of the density on a bond between two like atoms of a non-metal or metalloid to those atoms.", "The remaining notes are on the crystal's structure and ground state.", "r²SCAN can choose the wrong magnetic order, or give one to a crystal that really has none."], "caution": "The crystal's structure or ground state is in some doubt; see the notes after the results.", "values": {"mean_charges_e": {"Ba": 1.53, "Cu": 0.44, "Cr": 1.38, "S": -0.95}, "mean_basin_volumes_Å3": {"Ba": 27.1, "Cu": 15.9, "Cr": 10.5, "S": 27.6}}, "structure": {"cell": {"a": 6.002, "b": 7.379, "c": 8.155}, "sites": [["Ba", "2a", 0, 0, 0], ["Cu", "4j", 0, 0.5, 0.153], ["Cr", "2c", 0, 0, 0.5], ["S", "8k", 0.2066, 0.1713, 0.3378]], "relaxed_in": "r²SCAN", "starting_structure": "a calculated one from the Alexandria database"}, "ground_state": {"method": "r²SCAN", "program": "our DFT code", "energy_above_hull_meV_per_atom": 123, "magnetic_order": "antiferromagnetic"}, "notes_on_the_results": {"notes": ["The remaining notes are on the crystal's structure and ground state.", "Without a U, the gap in r²SCAN of a compound with moments on an open d shell can be several times too narrow."]}, "run_times": {"this_property": ["Our DFT code, r²SCAN single point with Bader charges (16 atoms, 108 k-points, spin-polarised): 50 s on 16 vCPUs (AMD EPYC)."]}}